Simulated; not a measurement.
{"formula": "La2In3Sn3", "space_group": "Pmmm", "property": "Bader charges", "method": {"name": "r²SCAN, with Bader's analysis of the density", "program": "our DFT code", "known_error": "In our tests on over 100 crystals, our DFT code's and VASP's mean charges of an element differed by 0.01 e in the median, and by about 0.3 e at most, in perchlorates, where our DFT code's match a calculation with all the electrons."}, "notes": ["Sites are numbered by element in the order of the structure's list, and are given only where an element's atoms differ by 0.05 e or more.", "A Bader charge is not an oxidation state: in a salt it's usually smaller, and in an alloy it also counts how the atoms share the space.", "Our own script averages the atoms' charges, and gives any maximum of the density on a bond between two like atoms of a non-metal or metalloid to those atoms.", "Electrons between the atoms, as in an electride, count as an atom's unless the density has a maximum there.", "The values leave out spin–orbit coupling."], "values": {"mean_charges_e": {"La": 1.29, "In": -0.28, "Sn": -0.58}, "charges_of_unlike_sites_e": {"Sn1": -0.64, "Sn2": -0.56, "Sn3": -0.54}, "mean_basin_volumes_Å3": {"La": 23.4, "In": 27.2, "Sn": 30.3}}, "structure": {"cell": {"a": 4.78, "b": 4.86, "c": 9.428}, "sites": [["La", "2q", 0, 0, 0.2527], ["In", "1e", 0, 0.5, 0], ["In", "2t", 0.5, 0.5, 0.2455], ["Sn", "1b", 0.5, 0, 0], ["Sn", "1d", 0.5, 0, 0.5], ["Sn", "1g", 0, 0.5, 0.5]], "relaxed_in": "r²SCAN", "starting_structure": "a calculated one from the Materials Project"}, "ground_state": {"method": "r²SCAN", "program": "our DFT code", "energy_above_hull_meV_per_atom": 0, "magnetic_order": "none"}, "run_times": {"this_property": ["Our DFT code, r²SCAN single point with Bader charges (8 atoms, 432 k-points): 32 s on 4 vCPUs (AMD EPYC)."]}}